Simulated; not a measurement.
{"material": "amorphous SiO₂/largely crystalline HfO₂ with an oxide layer of 50% Mo and 50% Yb", "family": "dipole layers between amorphous silica and largely crystalline hafnia", "design": {"dopant": "Yb", "codopant": "Mo", "share": 50}, "added_cations_1e14_per_cm2": {"Mo": 3.63, "Yb": 3.63}, "method": "Learned potentials made this structure. NEP89 quenched the two films, and PET-MAD relaxed them, and then, with every mass set to 25 u, melted the middle of the stack at 5000 K, held it at 3200 K for 4.5 ps, cooled it to 1400 K in 9 ps and then to 100 K, and relaxed it. r²SCAN in VASP at 420 eV (PAW, Γ point, dipole correction) then relaxed it for up to 12 steps, towards 0.12 eV/Å. Atoms tagged 0 stayed where the potentials put them, and those tagged 2 moved as one body. A threshold shift is the vacuum step of a blank, which is the same stack with a layer of HfO₂, less this stack's. The learned potential is poor for open 4f shells, so it melted Lu in place of Yb, and only the DFT relaxation tells the two apart. There Yb is trivalent, with its 4f electrons held in the core, so their levels are left out of the gap. Our DFT code has no PAW file of Eu, Gd or Yb with 4f in the core, so VASP calculated these cells. The undoped ones are our DFT code's.", "check_against_measurements": "This method missed its check: for six elements, differences between mean shifts were 0.32 V off, where 0.25 was allowed and predicting no change gives 0.44. That supports a large change's direction, and not its size. The other quantities are unchecked. No measured shift was compared for Mo. No measured shift was compared for Yb.", "limits": "There is no silicon channel, gate metal or fixed charge, and the layer was put at the interface by hand. The potentials have no explicit long-range electrostatics. PET-MAD's energies favour large dipoles more than r²SCAN's do, so it probably exaggerates differences between layers. The slab's free faces can set its gap. The melt's height is fixed by an assumed volume for each oxide, which the added thickness mostly repeats.", "note": "This is one small glass. Its step scatters from glass to glass by 0.6 to 1.2 V, depending on the layer, so only the mean of many is a prediction. A state's shares are of its weight inside VASP's PAW spheres, and another division would give other shares.", "zero_of_the_shifts": "The blank only adds HfO₂ to HfO₂, which should shift nothing, yet its vacuum step lies 0.26 ± 0.05 V from that of the stack with no layer, for an unknown cause. So the zero of these shifts is unsure by about that much, and those from the blank were mostly more negative than the measured ones. This layer's mean shift is negative from the blank and positive from the stack with no layer, so the calculation doesn't show which way it moves a threshold.", "threshold_shift_of_all_cells_V": {"mean": -0.118, "standard_error": 0.078, "cells": 128, "mean_from_the_stack_with_no_layer": 0.147}, "r2SCAN": {"vacuum_step_hafnia_less_silica_eV": -0.311, "slab_gap_eV": 2.521, "highest_filled_state_shares": {"O": 0.91, "Si": 0.0, "Hf": 0.08, "Mo": 0.0, "Yb": 0.01}, "lowest_empty_state_shares": {"O": 0.3, "Si": 0.0, "Hf": 0.0, "Mo": 0.69, "Yb": 0.01}, "threshold_shift_V": -1.307, "largest_force_left_eV_per_angstrom": 0.065, "dopants": {"Mo": {"effective_coordination_number": 3.9, "oxygen_bond_angstrom": 1.777, "share_of_its_oxygens_on_Si": 0.19, "share_of_its_oxygens_on_Hf": 0.25}, "Yb": {"effective_coordination_number": 5.09, "oxygen_bond_angstrom": 2.208, "share_of_its_oxygens_on_Si": 0.26, "share_of_its_oxygens_on_Hf": 0.43}}, "Si_O_Si_bridges": 41, "oxygens_on_one_Si": 14, "O_O_bonds": 0}, "structure_from_the_learned_potentials": {"cell_angstrom": [10.5, 10.5, 30.0], "elements": "O O O O O O Si Si O Si Si O Si Si O O O Si O O O O O Si O Si O O O O O O Si O O Si Si Si O Si O O O O Si O O O Si O O Si Si Si O Si O O O Si O Si O O O Si O O O Si O O O Hf O Hf O O Hf O O O O O Hf Hf O O O O O O Hf O Hf O O O O Hf O O O O O O Hf Hf Hf Hf O O Hf O O O Hf Hf O O O Hf O O O Hf Hf Hf O Hf O O O Hf Hf O O Hf O O O O O Hf O O O O Mo O O O Mo O O O Yb O Mo Yb O Mo O O Yb O O O Yb O", "tags": "01001011010111000000111110000110010111011001010100001110001000111111111121122112221212221211211211112221111212112222212221212222212112111211211111111111111111111111111111", "positions_angstrom": [[6.141, 8.973, 7.387], [2.299, 5.764, 12.252], [9.391, 1.949, 9.147], [10.166, 5.298, 6.341], [0.972, 7.738, 9.978], [6.963, 2.756, 8.5], [8.365, 3.207, 9.241], [2.7, 0.772, 14.512], [1.742, 6.793, 5.569], [4.198, 8.673, 10.555], [8.683, 5.002, 6.947], [8.456, 0.788, 11.188], [5.623, 7.468, 17.555], [5.366, 3.367, 11.822], [5.403, 3.307, 6.542], [3.148, 7.397, 7.746], [1.824, 9.548, 8.07], [3.17, 6.574, 6.341], [3.683, 3.306, 8.52], [4.172, 9.455, 9.137], [2.872, 9.297, 11.336], [6.771, 8.672, 17.601], [8.033, 8.419, 12.208], [3.445, 2.6, 9.939], [5.543, 8.97, 11.392], [0.199, 6.823, 6.092], [8.494, 9.266, 6.663], [4.538, 7.1, 5.613], [6.724, 8.22, 5.092], [2.697, 1.179, 10.204], [2.555, 3.752, 10.656], [7.877, 6.436, 6.726], [0.592, 8.653, 8.657], [1.183, 1.536, 14.534], [10.077, 9.801, 9.141], [8.99, 0.447, 9.651], [8.178, 2.249, 11.938], [1.398, 7.036, 17.994], [7.638, 0.006, 8.902], [6.598, 7.75, 11.743], [2.108, 7.368, 16.646], [3.407, 5.007, 6.593], [8.854, 4.558, 8.521], [6.626, 6.307, 18.112], [5.357, 8.448, 6.03], [10.055, 6.04, 11.697], [4.016, 9.436, 6.372], [3.256, 0.806, 12.964], [8.147, 7.855, 5.881], [7.968, 3.675, 6.262], [6.979, 1.038, 6.554], [7.304, 10.127, 7.375], [2.443, 0.366, 11.606], [5.434, 5.983, 9.956], [6.337, 1.402, 16.162], [4.506, 4.257, 7.509], [0.11, 7.644, 7.494], [5.345, 5.358, 8.422], [6.069, 6.915, 12.998], [3.329, 9.028, 7.821], [9.567, 7.525, 5.113], [6.842, 2.643, 6.89], [8.282, 3.446, 10.831], [0.903, 0.807, 12.016], [4.176, 7.029, 10.306], [0.505, 1.988, 13.112], [4.854, 2.328, 10.695], [3.526, 1.716, 15.556], [6.735, 6.907, 10.326], [2.571, 4.147, 12.216], [6.665, 2.63, 12.522], [0.834, 8.075, 12.971], [10.333, 3.624, 24.906], [3.352, 9.43, 19.505], [1.973, 5.971, 19.156], [10.331, 10.314, 23.381], [5.082, 9.196, 23.093], [6.8, 5.419, 21.196], [4.988, 6.586, 20.728], [5.081, 6.474, 22.894], [5.082, 3.944, 23.084], [6.83, 3.625, 24.904], [9.688, 3.257, 15.767], [8.581, 9.199, 23.088], [5.24, 1.425, 20.809], [6.832, 5.063, 23.374], [10.334, 6.43, 24.846], [10.329, 1.181, 24.858], [8.855, 3.403, 18.792], [1.581, 9.194, 23.089], [10.429, 5.434, 21.102], [3.244, 5.346, 21.262], [1.581, 7.722, 24.478], [3.29, 0.052, 21.222], [3.08, 4.101, 19.412], [8.582, 3.949, 23.092], [3.531, 2.533, 20.566], [4.549, 7.844, 18.751], [5.349, 4.006, 15.25], [6.967, 9.614, 19.493], [5.089, 1.223, 22.897], [8.582, 6.477, 22.891], [3.329, 8.87, 24.908], [10.355, 7.975, 21.308], [6.682, 7.911, 20.67], [0.103, 0.225, 20.66], [6.968, 4.484, 19.296], [1.582, 2.475, 24.482], [8.619, 7.052, 20.912], [5.081, 7.723, 24.481], [8.166, 4.872, 13.828], [8.233, 5.54, 16.39], [10.334, 5.061, 23.375], [3.332, 6.428, 24.85], [1.586, 6.471, 22.892], [10.33, 8.872, 24.905], [3.332, 10.308, 23.38], [10.24, 10.054, 18.735], [6.831, 6.431, 24.849], [6.832, 8.872, 24.906], [8.583, 1.229, 22.897], [1.678, 1.425, 20.786], [1.584, 3.942, 23.088], [10.454, 6.281, 17.828], [3.333, 3.622, 24.905], [3.333, 5.06, 23.375], [8.581, 7.727, 24.476], [5.083, 2.477, 24.479], [3.334, 1.18, 24.849], [10.417, 4.534, 19.191], [1.578, 1.222, 22.9], [8.807, 8.468, 19.309], [4.881, 5.048, 19.365], [6.832, 10.314, 23.382], [8.575, 7.317, 17.563], [6.42, 2.792, 20.215], [1.472, 3.799, 17.929], [8.582, 2.476, 24.483], [6.962, 10.231, 14.18], [6.728, 0.056, 21.268], [6.836, 1.182, 24.857], [1.112, 3.241, 20.277], [6.537, 3.434, 17.538], [1.505, 6.987, 20.962], [8.306, 0.382, 18.703], [2.368, 9.859, 15.156], [9.4, 2.283, 13.039], [1.286, 3.41, 12.865], [5.227, 2.725, 16.453], [0.126, 6.042, 14.834], [1.425, 8.375, 19.033], [7.936, 7.719, 15.231], [0.958, 6.941, 11.676], [4.058, 3.733, 12.794], [5.568, 4.759, 11.009], [3.343, 7.959, 20.947], [0.885, 8.4, 15.273], [8.637, 5.845, 19.316], [8.134, 9.038, 13.993], [8.427, 1.986, 17.276], [5.079, 0.03, 19.227], [9.334, 4.886, 15.125], [5.118, 7.109, 16.103], [3.918, 2.877, 17.81], [1.823, 1.936, 17.096], [9.69, 9.737, 14.32], [10.406, 1.058, 17.419], [2.088, 0.496, 18.85], [6.331, 6.006, 14.827], [9.996, 8.724, 17.007]]}, "structure_after_r2SCAN": {"cell_angstrom": [10.5, 10.5, 30.0], "elements": "O O O O O O Si Si O Si Si O Si Si O O O Si O O O O O Si O Si O O O O O O Si O O Si Si Si O Si O O O O Si O O O Si O O Si Si Si O Si O O O Si O Si O O O Si O O O Si O O O Hf O Hf O O Hf O O O O O Hf Hf O O O O O O Hf O Hf O O O O Hf O O O O O O Hf Hf Hf Hf O O Hf O O O Hf Hf O O O Hf O O O Hf Hf Hf O Hf O O O Hf Hf O O Hf O O O O O Hf O O O O Mo O O O Mo O O O Yb O Mo Yb O Mo O O Yb O O O Yb O", "tags": "01001011010111000000111110000110010111011001010100001110001000111111111121122112221212221211211211112221111212112222212221212222212112111211211111111111111111111111111111", "positions_angstrom": [[6.141, 8.973, 7.387], [2.298, 5.768, 12.224], [9.391, 1.949, 9.147], [10.166, 5.298, 6.341], [1.017, 7.728, 9.944], [6.963, 2.756, 8.5], [8.365, 3.206, 9.247], [2.722, 0.802, 14.479], [1.742, 6.793, 5.569], [4.212, 8.681, 10.561], [8.683, 5.002, 6.947], [8.454, 0.792, 11.189], [5.514, 7.717, 17.399], [5.367, 3.369, 11.823], [5.403, 3.307, 6.542], [3.148, 7.397, 7.746], [1.824, 9.548, 8.07], [3.17, 6.574, 6.341], [3.683, 3.306, 8.52], [4.172, 9.455, 9.137], [2.901, 9.313, 11.355], [6.679, 8.901, 17.481], [8.082, 8.454, 12.1], [3.448, 2.592, 9.933], [5.584, 8.992, 11.338], [0.199, 6.823, 6.092], [8.494, 9.266, 6.663], [4.538, 7.1, 5.613], [6.724, 8.22, 5.092], [2.704, 1.17, 10.182], [2.551, 3.741, 10.644], [7.877, 6.436, 6.726], [0.592, 8.653, 8.657], [1.189, 1.573, 14.525], [10.077, 9.801, 9.141], [8.991, 0.445, 9.659], [8.167, 2.25, 11.946], [1.299, 7.238, 17.888], [7.638, 0.006, 8.902], [6.645, 7.775, 11.674], [2.05, 7.477, 16.542], [3.407, 5.007, 6.593], [8.854, 4.558, 8.521], [6.514, 6.521, 17.907], [5.357, 8.448, 6.03], [10.044, 6.025, 11.628], [4.016, 9.436, 6.372], [3.272, 0.894, 12.926], [8.147, 7.855, 5.881], [7.968, 3.675, 6.262], [6.979, 1.038, 6.554], [7.304, 10.127, 7.375], [2.458, 0.384, 11.6], [5.441, 5.983, 9.957], [6.293, 1.583, 16.134], [4.506, 4.257, 7.509], [0.11, 7.644, 7.494], [5.345, 5.358, 8.422], [6.117, 6.96, 12.936], [3.329, 9.028, 7.821], [9.567, 7.525, 5.113], [6.842, 2.643, 6.89], [8.271, 3.442, 10.831], [0.912, 0.816, 12.007], [4.188, 7.035, 10.312], [0.505, 1.998, 13.099], [4.861, 2.332, 10.687], [3.504, 1.757, 15.535], [6.756, 6.907, 10.27], [2.568, 4.149, 12.2], [6.66, 2.629, 12.525], [0.791, 8.11, 12.876], [10.211, 3.9, 24.751], [3.257, 9.684, 19.363], [1.854, 6.196, 19.067], [10.21, 10.591, 23.225], [4.96, 9.472, 22.938], [6.677, 5.664, 21.05], [4.868, 6.837, 20.593], [4.959, 6.75, 22.739], [4.96, 4.221, 22.929], [6.708, 3.901, 24.748], [9.706, 3.413, 15.699], [8.46, 9.476, 22.932], [5.119, 1.66, 20.665], [6.71, 5.339, 23.219], [10.212, 6.707, 24.69], [10.208, 1.457, 24.702], [8.741, 3.639, 18.694], [1.459, 9.471, 22.934], [10.285, 5.71, 20.963], [3.141, 5.597, 21.122], [1.459, 7.998, 24.322], [3.181, 0.305, 21.075], [2.976, 4.35, 19.295], [8.461, 4.226, 22.936], [3.415, 2.767, 20.398], [4.436, 8.089, 18.591], [5.253, 4.168, 15.122], [6.851, 9.84, 19.366], [4.967, 1.5, 22.741], [8.46, 6.753, 22.736], [3.207, 9.147, 24.752], [10.246, 8.235, 21.134], [6.569, 8.139, 20.509], [0.023, 0.462, 20.499], [6.845, 4.732, 19.172], [1.46, 2.752, 24.327], [8.527, 7.287, 20.768], [4.959, 8.0, 24.325], [8.13, 4.961, 13.773], [8.201, 5.698, 16.306], [10.212, 5.337, 23.219], [3.21, 6.704, 24.694], [1.464, 6.748, 22.736], [10.208, 9.148, 24.749], [3.21, 10.585, 23.224], [10.138, 10.246, 18.617], [6.709, 6.707, 24.693], [6.71, 9.149, 24.751], [8.461, 1.505, 22.741], [1.578, 1.673, 20.641], [1.462, 4.219, 22.932], [10.35, 6.49, 17.727], [3.211, 3.898, 24.749], [3.211, 5.337, 23.219], [8.459, 8.003, 24.321], [4.961, 2.753, 24.323], [3.212, 1.456, 24.694], [10.302, 4.761, 19.089], [1.456, 1.498, 22.744], [8.694, 8.689, 19.168], [4.771, 5.306, 19.236], [6.71, 10.591, 23.226], [8.476, 7.526, 17.457], [6.277, 3.03, 20.046], [1.368, 4.029, 17.829], [8.46, 2.753, 24.328], [6.985, 10.379, 13.985], [6.608, 0.308, 21.114], [6.714, 1.458, 24.701], [0.993, 3.489, 20.175], [6.442, 3.692, 17.413], [1.4, 7.257, 20.829], [8.218, 0.584, 18.596], [2.378, 9.841, 14.968], [9.404, 2.292, 13.023], [1.275, 3.426, 12.843], [5.154, 2.911, 16.368], [0.096, 6.201, 14.728], [1.328, 8.605, 18.888], [7.876, 7.883, 15.164], [0.954, 6.926, 11.636], [4.048, 3.736, 12.77], [5.58, 4.755, 10.998], [3.235, 8.21, 20.791], [0.825, 8.463, 15.165], [8.508, 6.082, 19.17], [8.126, 9.139, 13.872], [8.337, 2.185, 17.219], [4.978, 0.258, 19.095], [9.307, 5.034, 15.06], [5.041, 7.355, 15.929], [3.826, 3.141, 17.662], [1.678, 2.177, 16.955], [9.692, 9.824, 14.202], [10.302, 1.256, 17.318], [2.013, 0.735, 18.702], [6.284, 6.132, 14.816], [9.937, 8.895, 16.891]]}, "run_times": ["melt and quench of 2 cells with the learned potential PET-MAD, 64 runs (170 atoms): 2,215 to 4,688 s each on 4 vCPUs (AMD EPYC, Intel Xeon).", "r²SCAN relaxation in VASP, 128 runs (170 atoms): 1,305 to 7,396 s each on 16 vCPUs (AMD EPYC, Intel Xeon).", "HSE06 single point in VASP, 4 runs (170 atoms): 1,923 to 3,424 s each on 16 vCPUs (AMD EPYC, Intel Xeon)."]}